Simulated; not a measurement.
{"formula": "Ba2EuTaO6", "space_group": "R-3", "property": "electronic permittivity and Born charges", "method": {"name": "HSE06 perturbation theory, with the ions held, on the structure from r²SCAN, in its magnetic order and averaged over that order's domains", "program": "dft", "known_error": "In our tests of HSE06 on 15 magnetic insulators, beside four in which it gave no value or didn't finish, the electronic permittivity was typically 6% from the measured one, and no crystal's mean error was much over 10%, except in two compounds of Eu, whose values were 20 and 51% too high."}, "notes": ["The indices and the reflectance, at normal incidence, hold well below the gap and above the vibrations, and the polarisability is by Clausius and Mossotti's relation. A single permittivity is a mean over directions, and the single index and the reflectance follow from the mean electronic permittivity. The principal indices are listed lowest first, and the birefringence is their spread.", "Tensors have x along a and y in the plane of a and b, and a Born tensor is that of the atom at its site's listed position, with a row for each direction of the field.", "The structure's stability wasn't tested in HSE06.", "The values leave out spin–orbit coupling.", "The remaining notes are on the crystal's structure and ground state.", "r²SCAN puts Eu's filled 4f levels too high, which narrows the gap of a compound of divalent Eu or closes it, and its volume can be 5% too small. It also binds trivalent Eu too weakly, by about 0.6 eV for each Eu atom beyond its usual error, in our test against measurement.", "Beside the open 4f shell of trivalent Ce, Eu or Yb, the gap in r²SCAN usually opens at the 4f levels, and was 4 to 8 times too narrow in our tests on five oxides.", "r²SCAN can choose the wrong magnetic order, or give one to a crystal that really has none."], "caution": "Some of these results are doubtful; see the notes after them.", "structure": {"cell": {"a": 6.053, "c": 14.617}, "sites": [["Ba", "6c", 0, 0, 0.2511], ["Eu", "3a", 0, 0, 0], ["Ta", "3b", 0, 0, 0.5], ["O", "18f", 0.0257, 0.4693, 0.2453]], "relaxed_in": "r²SCAN", "starting_structure": "a calculated one from the Materials Project"}, "values": {"electronic_permittivity": 4.15, "refractive_index": 2.04, "principal_refractive_indices": [2.027, 2.042, 2.042], "birefringence": 0.016, "reflectance_below_the_gap": 0.117, "electronic_polarisability_Å3_per_formula_unit": 18.9, "electronic_permittivity_tensor": [[4.17, 0, 0], [0, 4.17, 0], [0, 0, 4.11]], "born_charges_e": [{"site": "Ba", "mean": 2.71, "tensor": [[2.75, 0.02, 0], [-0.02, 2.75, 0], [0, 0, 2.64]]}, {"site": "Eu", "mean": 4.6, "tensor": [[4.67, -0.21, 0], [0.21, 4.67, 0], [0, 0, 4.44]]}, {"site": "Ta", "mean": 6.77, "tensor": [[6.78, 0.08, 0], [-0.08, 6.78, 0], [0, 0, 6.76]]}, {"site": "O", "mean": -2.8, "tensor": [[-3.13, -0.79, 1.02], [-0.82, -2.52, 0.71], [1.05, 0.72, -2.75]]}]}, "ground_state": {"method": "r²SCAN", "program": "dft", "energy_above_hull_meV_per_atom": 0, "magnetic_order": "ferromagnetic", "kind_of_order_is_decided_in_this_method": false}, "notes_on_the_results": {"notes": ["Where the gap without exact exchange is narrow or closed, as it is here, HSE06's electronic permittivity can be far off.", "The remaining notes are on the crystal's structure and ground state.", "The crystal's relaxation began in space group I4/m with 10 atoms in the primitive cell, and didn't keep that symmetry.", "Its Eu has a moment of about 6 μB, which marks it as trivalent, or nearly so. The real trivalent ion has no moment in its ground state, since its orbital moment, which is left out here, cancels its spin. r²SCAN also puts its one empty majority-spin 4f level at or just above the Fermi level, which closes any real gap or makes it far too narrow."]}, "run_times": {"this_property": ["HSE06 single point (10 atoms, 60 k-points, spin-polarised): 36 s on 16 vCPUs (AMD EPYC).", "HSE06 DFPT permittivity and Born charges with their ground state (10 atoms, 60 k-points, further k-points of its own for the field's response, spin-polarised): 4.5 min on 32 vCPUs (AMD EPYC).", "Together these used 2.6 vCPU-hours."]}}